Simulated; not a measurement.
{"series": "Exchange of hydroxide, oxide or water for H₄SiO₄, to give Hf(IV) with 2 × silicate, at a net charge of q", "what_changes": "the net charge q, by protons", "about": "These values are gathered from the members' own records, and the series may have further members that aren't given here. A pair of members is compared in the methods that have both. The methods disagree on it if two put it in opposite orders, each by more than any stated margin, and it's otherwise too close to tell if one is within that margin. Signs are counted likewise. A percentage is null where the mean size is within the margin. Agreement between methods doesn't show that they're right.", "quantities": [{"quantity": "log₁₀ K of exchange, with 12 outer waters", "methods_and_checks": ["Single points in def2-TZVPD and SMD water, with any CCSD(T) in a local approximation (DLPNO) and near its basis limit, on B3LYP-D4's structures and vibrations of the lowest forms that a learned potential proposed, at 25 °C. Any CCSD(T) has ωB97M-V's outer waters. All methods share their arrangements, which scatter by about 6 kJ/mol a solute, so small differences between members may be chance. We found too few measured constants of this sort to check it. As a rough guide, this is the check of our binding constants. Against 553 binding constants that were measured, or follow from measured constants, ωB97M-V's values with 12 outer waters were 2.5 powers of ten off on average (50% of their mean size), with a mean error of +1.8."], "members": [{"member": "q = +2", "note": "[Hf(H₃SiO₄)(OH)(H₂O)₅]²⁺ + H₄SiO₄ ⇌ [Hf(H₃SiO₄)₂(H₂O)₆]²⁺.", "ωB97M-V": 3.3, "PBE0-D3(BJ)": 0.4, "r²SCAN-D4": 0.7}, {"member": "q = 0", "note": "[Hf(H₃SiO₄)(OH)₃(H₂O)₂] + H₄SiO₄ ⇌ [Hf(H₃SiO₄)₂(OH)₂(H₂O)₂] + H₂O.", "ωB97M-V": 4.7, "PBE0-D3(BJ)": 4.9, "r²SCAN-D4": 3.3}, {"member": "q = −2", "note": "[Hf(H₃SiO₄)(OH)₅]²⁻ + H₄SiO₄ ⇌ [Hf(H₃SiO₄)₂(OH)₄]²⁻ + H₂O.", "ωB97M-V": 5.3, "PBE0-D3(BJ)": 4.8, "r²SCAN-D4": 4.0}], "agreement": {"margin": 0.5, "all methods": {"on_each_member's_sign": {"agree": 2, "disagree": 0, "too_close_to_tell": 1}, "on_each_pair's_order": {"agree": 2, "disagree": 0, "too_close_to_tell": 1}}, "PBE0-D3(BJ) against ωB97M-V": {"on_each_member's_sign": {"agree": 2, "disagree": 0, "too_close_to_tell": 1}, "on_each_pair's_order": {"agree": 2, "disagree": 0, "too_close_to_tell": 1}, "mean_difference": -1.07, "mean_absolute_difference_as_percent_of_the_mean_size": 27.1, "mean_absolute_difference_in_changes_between_members_as_percent_of_their_mean_size": 155.0}, "r²SCAN-D4 against ωB97M-V": {"on_each_member's_sign": {"agree": 3, "disagree": 0}, "on_each_pair's_order": {"agree": 3, "disagree": 0}, "mean_difference": -1.77, "mean_absolute_difference_as_percent_of_the_mean_size": 39.8, "mean_absolute_difference_in_changes_between_members_as_percent_of_their_mean_size": 65.0}}}, {"quantity": "log₁₀ K of exchange, with no outer waters", "methods_and_checks": ["Single points in def2-TZVPD and SMD water, with any CCSD(T) in a local approximation (DLPNO) and near its basis limit, on B3LYP-D4's structures and vibrations of the lowest forms that a learned potential proposed, at 25 °C. Each species' form was chosen by ωB97M-V, allowing for outer waters, and so needn't be its lowest without them, or in another method. We found too few measured constants of this sort to check it. As a rough guide, this is the check of our binding constants. Against 553 binding constants that were measured, or follow from measured constants, ωB97M-V's values with no outer waters were 9.3 powers of ten off on average (185% of their mean size), with a mean error of +9.3."], "members": [{"member": "q = +2", "note": "[Hf(H₃SiO₄)(OH)(H₂O)₅]²⁺ + H₄SiO₄ ⇌ [Hf(H₃SiO₄)₂(H₂O)₆]²⁺.", "ωB97M-V": 1.1, "PBE0-D3(BJ)": 0.1, "r²SCAN-D4": 0.9, "LC-ωPBE-D3(BJ)": 0.6}, {"member": "q = 0", "note": "[Hf(H₃SiO₄)(OH)₃(H₂O)₂] + H₄SiO₄ ⇌ [Hf(H₃SiO₄)₂(OH)₂(H₂O)₂] + H₂O.", "ωB97M-V": 4.7, "PBE0-D3(BJ)": 4.9, "r²SCAN-D4": 4.6, "LC-ωPBE-D3(BJ)": 5.3}, {"member": "q = −2", "note": "[Hf(H₃SiO₄)(OH)₅]²⁻ + H₄SiO₄ ⇌ [Hf(H₃SiO₄)₂(OH)₄]²⁻ + H₂O.", "ωB97M-V": 7.0, "PBE0-D3(BJ)": 7.6, "r²SCAN-D4": 7.6, "LC-ωPBE-D3(BJ)": 7.5}], "agreement": {"margin": 0.5, "all methods": {"on_each_member's_sign": {"agree": 2, "disagree": 0, "too_close_to_tell": 1}, "on_each_pair's_order": {"agree": 3, "disagree": 0}}, "PBE0-D3(BJ) against ωB97M-V": {"on_each_member's_sign": {"agree": 2, "disagree": 0, "too_close_to_tell": 1}, "on_each_pair's_order": {"agree": 3, "disagree": 0}, "mean_difference": -0.0667, "mean_absolute_difference_as_percent_of_the_mean_size": 14.1, "mean_absolute_difference_in_changes_between_members_as_percent_of_their_mean_size": 27.1}, "r²SCAN-D4 against ωB97M-V": {"on_each_member's_sign": {"agree": 3, "disagree": 0}, "on_each_pair's_order": {"agree": 3, "disagree": 0}, "mean_difference": 0.1, "mean_absolute_difference_as_percent_of_the_mean_size": 7.0, "mean_absolute_difference_in_changes_between_members_as_percent_of_their_mean_size": 13.6}, "LC-ωPBE-D3(BJ) against ωB97M-V": {"on_each_member's_sign": {"agree": 3, "disagree": 0}, "on_each_pair's_order": {"agree": 3, "disagree": 0}, "mean_difference": 0.2, "mean_absolute_difference_as_percent_of_the_mean_size": 12.5, "mean_absolute_difference_in_changes_between_members_as_percent_of_their_mean_size": 18.6}}}, {"quantity": "the product's shortest bond from the centre to that ligand, in Å", "methods_and_checks": ["B3LYP-D4 in C-PCM water, with no outer waters. Each species' form was chosen by ωB97M-V, allowing for outer waters, and so needn't be its lowest without them, or in another method."], "members": [{"member": "q = +2", "note": "In [Hf(H₃SiO₄)₂(H₂O)₆]²⁺.", "B3LYP-D4": 2.017}, {"member": "q = 0", "note": "In [Hf(H₃SiO₄)₂(OH)₂(H₂O)₂].", "B3LYP-D4": 2.033}, {"member": "q = −2", "note": "In [Hf(H₃SiO₄)₂(OH)₄]²⁻.", "B3LYP-D4": 2.114}]}]}